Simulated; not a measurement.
{"formula": "LiZn(CO3)(OH)", "space_group": "Pmn2_1", "property": "vacancy", "of": {"defect": "H vacancy", "charge": 0}, "method": {"name": "r²SCAN supercell, relaxed in a fixed cell", "program": "dft", "known_error": "In 25 pure metals the vacancy's energy was 0.3 eV from the measured one on average and up to 1.1 eV off, and five vacancies other than O's in compounds with a gap were 0.2 to 1.1 eV too low; no alloy or metallic compound was checked, and of magnetic compounds only two oxides, whose O vacancies were 0.3 and 0.9 eV too high."}, "notes": ["It is in a supercell of 96 atoms that repeats every 10.6 Å.", "In the compound the chemical potential of H is at most its element's, and wherever it is lower, the vacancy costs less by as much.", "Only the neutral defect was calculated, though in a crystal with a gap a charged one may cost less.", "The remaining notes are on the crystal's structure and ground state.", "The gap in r²SCAN is typically 20 to 30% too narrow, by our tests."], "values": {"formation_energy_with_its_atom_put_in_its_element_eV": 3.09, "the_same_with_no_atom_moved_eV": 3.18, "element_as": "H₂ molecules", "change_of_net_moment_muB": 1.0}, "structure": {"cell": {"a": 3.305, "b": 5.292, "c": 9.531}, "sites": [["Li", "2a", 0, 0.1668, 0], ["Zn", "2a", 0, 0.4295, 0.338], ["H", "2a", 0, 0.6283, 0.029], ["C", "2a", 0, 0.9413, 0.2715], ["O", "2a", 0, 0.1485, 0.1996], ["O", "2a", 0, 0.5258, 0.9436], ["O", "2a", 0, 0.728, 0.2079], ["O", "2a", 0, 0.9549, 0.4061]], "relaxed_in": "r²SCAN", "starting_structure": "a calculated one from the Open Quantum Materials Database"}, "ground_state": {"method": "r²SCAN", "program": "dft", "energy_above_hull_meV_per_atom": 0, "magnetic_order": "none"}, "notes_on_the_results": {"notes": ["Relaxing moves the nearest atom, O, by 0.17 Å outwards.", "The crystal's gap in r²SCAN is 4.51 eV, and the vacancy leaves 1.0 empty states in it, about 0.9 eV above the valence band.", "A learned potential (PET-OMat) gave DFT its first guess. It also pushed the atoms around this vacancy to look for other minima, and the lowest that it reached in that way led DFT to the same energy as another starting structure."]}, "run_times": {"this_property": ["The learned potential PET-OMat, relaxations of a supercell with a vacancy (95 atoms, 1 defect position): 2.9 min on 16 vCPUs (AMD EPYC).", "r²SCAN relaxation in a fixed cell, 5 runs (9 k-points): from 23 s (96 atoms, 5 steps) to 73 s (95 atoms, spin-polarised, 10 steps) on 16 vCPUs (AMD EPYC), summing to 3.6 min.", "r²SCAN single point, 6 runs (95 atoms, spin-polarised): from 28 s (9 k-points) to 54 s (3×3×3 k-mesh) on 16 vCPUs, summing to 3.9 min.", "r²SCAN single point, 2 runs (16 atoms): 10 s (54 k-points) and 18 s (162 k-points) on 4 vCPUs (AMD EPYC).", "Together these used 2.8 vCPU-hours.", "Its runs, timed or not, include those on the perfect crystal, but not any shared ones behind its element's energy."]}}